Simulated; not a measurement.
{"formula": "Hf6FeSn2", "space_group": "P-62m", "property": "relaxed structure and formation energy", "method": {"name": "r²SCAN", "program": "dft", "known_error": "On magnetic metals in our tests, it missed measured formation enthalpies by 0.08 eV per atom and volumes by 2% on average. Its competing phases and elements may have used any of our builds. Put on one zero, their energies agreed within 0.13 meV per atom in nine of ten, but about one magnetic run in fifty ended in another state."}, "notes": ["A learned potential took the relaxation's first steps, and DFT finished it. No distortion of lower symmetry was looked for, except any that an order of spins or orbitals brings, so the crystal may be unstable against one.", "The values with spin–orbit coupling rest on a further run, with no atom moved and the spins started along c. All the others leave it out.", "The hull is built from a list of measured and predicted phases of these elements, in the same method. Most of those were relaxed by a learned potential and then loosely by DFT, which in a few left the potential's cell as it was.", "In our tests the cohesive energies of 22 transition metals missed by 0.4 eV per atom on average, and a compound carries its elements' errors in proportion.", "The states at the Fermi level are averaged over about 0.1 eV.", "A label such as Hf1 counts that element's sites, in the structure's order.", "Our list of phases has no other structure of this formula, so none was compared.", "r²SCAN puts the magnetic metals Cr, Fe and Co too low in energy beside many of their compounds, so one that has been made can seem unstable, most of all where that element is among its competing phases. In our tests, the formation energies of CoSb, Co₂P, Zr₂Co, HfCo₂, FeGe, FeSi and Cr₃Si lay about 0.1 to 0.2 eV per atom above measured ones, but those of Pt's alloys with Cr or Fe (CrPt₃, FePt, FePt₃ and Fe₃Pt) lay about as far below. r²SCAN puts grey tin, the reference for Sn, about 0.1 eV per atom too far below white tin, the metal (against the real difference in Mehl et al., arXiv:2010.07168). So a metal's formation energy can be about 0.1 eV too high for each Sn atom, as our fit to measured intermetallics also finds, with a wide scatter. That changes its energy above the hull only where elemental Sn is a competing phase.", "r²SCAN can give a metal moments that are too large, or that the real one lacks, and can choose the wrong order."], "caution": "Some of these results are doubtful; see the notes after them.", "structure": {"cell": {"a": 7.934, "c": 3.411}, "sites": [["Hf", "3f", 0.3869, 0, 0], ["Hf", "3g", 0.757, 0, 0.5], ["Fe", "1a", 0, 0, 0], ["Sn", "2d", "1/3", "2/3", 0.5]], "relaxed_in": "r²SCAN", "before_relaxation": {"source": "a calculated one from the Open Quantum Materials Database", "space_group": "P-62m", "cell": {"a": 7.963, "c": 3.404}, "sites": [["Hf", "3f", 0.3865, 0, 0], ["Hf", "3g", 0.7597, 0, 0.5], ["Fe", "1a", 0, 0, 0], ["Sn", "2d", "1/3", "2/3", 0.5]]}}, "values": {"formation_energy_eV_per_atom": -0.316, "energy_above_hull_meV_per_atom": 0, "cohesive_energy_eV_per_atom": 5.8, "band_gap_eV": 0.0, "states_at_fermi_level_per_eV_per_atom": 0.73, "unenhanced_sommerfeld_coefficient_mJ_per_K2_per_mol_of_atoms": 1.72, "density_g_per_cm3": 12.18, "volume_Å3_per_atom": 20.66, "magnetic_order": "ferromagnetic", "kind_of_order_is_decided_in_this_method": false, "net_moment_μB_per_formula_unit": 0.88, "formation_energy_with_spin_orbit_eV_per_atom": -0.32, "band_gap_with_spin_orbit_eV": 0.0, "states_at_fermi_level_with_spin_orbit_per_eV_per_atom": 0.76, "dimensions_of_bonding": 3, "is_polar": false, "nearest_neighbours_Å": {"Hf–Fe": 2.57, "Hf–Sn": 2.99}, "neighbours": {"Hf1": "4 Sn at 2.99 Å, 1 Fe at 3.07 Å and 8 Hf (4 at 3.18, 2 at 3.40 and 2 at 3.41 Å)", "Hf2": "2 Fe at 2.57 Å (83° apart), 2 Sn at 3.07 Å and 10 Hf at 3.18 to 3.41 Å", "Fe": "9 Hf (6 at 2.57 and 3 at 3.07 Å)", "Sn": "9 Hf (6 at 2.99 and 3 at 3.07 Å) and 2 Sn at 3.41 Å"}, "shortest_distances_of_other_pairs_Å": {"Fe–Fe": 3.41}, "lowest_mixture_of_other_formulas": [{"formula": "Hf5Sn3", "space_group": "P6_3/mcm", "share_of_atoms": 0.593, "formation_energy_eV_per_atom": -0.433, "structure_is_from": "the Materials Project"}, {"formula": "Hf", "share_of_atoms": 0.241}, {"formula": "HfFe2", "space_group": "Fd-3m", "share_of_atoms": 0.167, "formation_energy_eV_per_atom": -0.256, "structure_is_from": "the Materials Project"}], "energy_above_that_mixture_meV_per_atom": -16}, "notes_on_the_results": {"notes": ["The formation energy is relative to hcp Hf, ferromagnetic bcc Fe and grey Sn.", "The relaxed crystal is itself among the listed phases, one built by analogy with a form of Zr₆FeSn₂.", "The magnetic order is undecided, since the lowest states are too close to rank with confidence."]}, "run_times": {"relaxation_and_ground_state": ["The learned potential PET-OMat, first guess at the structure, which DFT may not use (9 atoms): 10 s on 4 vCPUs (AMD EPYC).", "r²SCAN single point, 9 runs (9 atoms): from 14 s (300 k-points, light settings) to 65 s (576 k-points, spin-polarised, light settings) on 4 vCPUs (AMD EPYC), summing to 5.5 min.", "r²SCAN single point, 10 runs (spin-polarised): from 21 s (9 atoms, 735 k-points) to 4.3 min (36 atoms, 144 k-points, light settings) on 16 vCPUs (AMD EPYC), summing to 13 min.", "r²SCAN relaxation, 4 runs (spin-polarised): from 31 s (9 atoms, 275 k-points, 5 steps) to 3.6 min (18 atoms, 360 k-points, 4 steps) on 16 vCPUs (AMD EPYC), summing to 5.8 min.", "r²SCAN single point (18 atoms, 216 k-points, spin-polarised, light settings): 2.6 min on 16 vCPUs (AMD EPYC).", "r²SCAN single point with band energies (9 atoms, 720 k-points, bands at 140 k-points, spin-polarised): 49 s on 16 vCPUs (AMD EPYC).", "r²SCAN single point with density of states (9 atoms, 144 k-points, 1,152-point k-mesh for the density of states, spin-polarised): 26 s on 16 vCPUs (AMD EPYC).", "r²SCAN+SOC single point with density of states (9 atoms, 144 k-points, 1,152-point k-mesh for the density of states): 99 s on 16 vCPUs (AMD EPYC).", "Together these used 6.9 vCPU-hours."]}}